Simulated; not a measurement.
{"title": "Electromigration: the electrons' wind on Si as it jumps into a vacancy of CaSi2", "method": "Plane-wave PAW DFT, at 570 eV with a Fermi–Dirac smearing of 0.1 eV and no spin–orbit coupling, in a cell of 96 sites at the cold lattice. r²SCAN relaxed this named jump's ends, from shaken starts, and its path, by a nudged elastic band of five images that also tried three routes to the side, and searched its start and top for lower electronic states. Other routes through the crystal weren't searched here. On a spline through that band, and with no further relaxation, 11 images (half of them by symmetry) gave self-consistent Hamiltonians on 4×4×4 k-points, which the program projected on s, p and d orbitals on 2×2×2. The highest energy is that of a parabola through the top three. The wind is from our own script, and not from that program. It sets each Hamiltonian into the infinite crystal, solves for the scattered waves at the Fermi level (broadened by 0.06 eV) to all orders, fills them as a current would with one relaxation time for all, and sums their work on the atom and its yielding neighbours. Between images it interpolates the Hamiltonians by a cubic, and takes more points of that wherever the force peaks. PBEsol, RPBE and LAK take the same path, scaled to each one's own volume of the crystal, and start from the same spin state. This is a jump in the bulk, whereas atoms in a thin line mostly move along its boundaries and faces. LAK's energies aren't given.", "our tests": "From cells of 64 sites to ones of 108 or 125, r²SCAN's K changed by 1 to 11% for the own atoms of Al, Cu and Mo, by 9 µΩ·cm (over half of a value near zero) for Rh's, and by 40% for Ni in NiAl. From about 100 sites to twice as many, it changed by 7% for that jump and by 4% for one of Al in CuAl2. Twice as many images changed it by 2% or less for Mn in Cu and Nb in Al3Nb, by 3 and 12 µΩ·cm (17% and nearly all, of values near zero) for Ir in IrAl and Rh in RhSi, and by 6 to 48% for Co in Cu, Rh, Ir, W and Co2Si, whose electronic state seems to switch on the way. A band of 11 images changed it by at most 5% in five crooked jumps, and twice the broadening raised Mo's by 11%. On unrelaxed jumps in PBEsol, a rough second route through the program's own linear response gave the force at the top within about 15% in Cu and Al and 35% in Mo. The single relaxation time is untested, and matters most where electrons and holes nearly cancel.", "lab check": "This method missed its lab check. Against 14 firmly measured effective charges times resistivities, nearly all in noble or simple metals, the main method had the wrong sign in 1 (sodium, whose cold cell distorted), and erred by a factor of 1.7 on average, with a wrong sign counted as tenfold. Against 14 less certain ones it had the wrong sign in 4, and the factor was 3.3. In transition metals its sign was wrong in 3 of 4. Most measurements include the direct force, and laboratories differ severalfold. We found none for Ru, Mo, Rh, Ir, W or a compound.", "host": {"formula": "CaSi2", "structure": "space group R-3m", "space group": "R-3m (166)", "a, b and c in r²SCAN, Å": [3.87, 3.87, 30.311]}, "jump": {"sites": "from the Si site 6c (number 2) to another", "length, Å": 2.43, "in units of a, b and c": [-0.33, 0.33, -0.03], "its path, in r²SCAN": "With its copies this jump leads only within layers. By itself it then carries matter only that way, so K along the jump needn't be that of the drift."}, "result": {"about": "K is the current's work over the whole jump, divided by the jump's length, the charge e and the current density. It's negative where the atom is pushed along the electrons' flow, towards the anode, and K over the metal's resistivity is the wind's part of this jump's effective charge Z*. The field's direct force isn't in it. An element's measured Z* combines all the jumps that carry it through the crystal, and a solute's also has the flow of vacancies around it.", "the wind's coefficient K, in µΩ·cm, for a current along the jump": {"r²SCAN": -208, "PBEsol": -251, "RPBE": -184, "LAK": -193}, "K with the Fermi level 0.05 eV lower and higher, in r²SCAN": [-311, -161], "direction": "As calculated, with the current along the jump, the wind pushes it along the electrons' flow in each method, and their range is 32% of their mean. This record's doubts may reach the sign too.", "K for other currents, over the jump's length in their direction, in r²SCAN": {"across c": -165}, "the size of its mean force at 10 MA/cm², in r²SCAN, eV/µm": 0.21, "the highest energy over the start, with no current, eV": {"r²SCAN": 0.71, "PBEsol": 0.47, "RPBE": 0.65}, "rates": {"about": "The common logarithm of (kT/h) exp(−E/kT), per second, for this jump once the vacancy is there, with the highest energy as E. The prefactor is assumed, so it may be a power of ten or two off. In our tests, larger cells changed such barriers by up to 7%, or by up to about 2.5 powers of ten at 105 °C.", "105 °C": {"r²SCAN": 3.4, "PBEsol": 6.6, "RPBE": 4.2}, "400 °C": {"r²SCAN": 7.8, "PBEsol": 9.6, "RPBE": 8.3}}}, "along the path, in r²SCAN": {"the atom's progress along the jump at each image, Å": [-0.05, 0.15, 0.38, 0.66, 0.94, 1.22, 1.49, 1.77, 2.05, 2.28, 2.48], "energy at each image, eV": [0.0, 0.04, 0.16, 0.37, 0.61, 0.71, 0.61, 0.37, 0.16, 0.04, 0.0], "K in each stretch between images, µΩ·cm": [-146, -198, -218, -220, -195, -197, -222, -217, -197, -147], "its nearest atoms in r²SCAN, Å": {"at the start": ["1 Si at 2.38", "1 Si at 2.39"], "at the top": ["2 Si at 2.75", "2 Ca at 2.95", "2 Si at 3.06"]}, "the whole defect's resistivity, µΩ·cm per at.%": {"by our script, with Ziman's formula, along the jump": {"at the start": 28.1, "at the middle image": 24.3}, "at the start, as a mean over directions": {"by that formula": 34.9, "by the program's own solver, in r²SCAN": 54.3}}}, "doubts": ["Some of these results are doubtful; see the notes after them."], "series": ["The electrons' wind on the host atoms in conductors for wiring"], "structures, in r²SCAN": {"crystal": {"primitive vectors, Å": [[-1.9348, 3.3512, 0.0], [1.9348, 3.3512, 0.0], [0.0, 2.2341, -10.1035]], "atoms, Å": ["Ca 0 6.7024 -2.4266", "Ca 0 2.2341 -7.677", "Si 0 4.4683 -0.4047", "Si 0 4.4683 -9.6988", "Si 0 2.2341 -4.5754", "Si 0 6.7024 -5.5281"], "supercell, in primitive vectors": [[1, 1, 1], [-1, 3, -1], [-3, 1, 1]]}, "the jump's two sites, Å": [[0.0, 2.2341, -4.5754], [-1.9348, 3.3512, -5.5281]], "the atom and its nearest at the start, from its first site": ["Si 0.057 -0.036 -0.023", "Si 0.026 -2.236 -0.943", "Si 1.945 1.096 -0.945", "Ca -1.933 1.117 1.882", "Ca 0.067 -0.039 -3.061", "Ca 0.017 -2.229 2.123", "Ca 1.937 1.1 2.123", "Si 3.886 0.009 -0.008", "Si 1.935 -3.373 -0.01", "Si -1.933 -3.342 -0.009", "Si 1.926 3.346 -0.01", "Si -3.925 -0.033 -0.025", "Si -1.937 3.412 -0.028", "Si 3.868 -2.234 -0.949", "Si -3.89 -2.234 -0.946", "Si -0.013 4.486 -0.946", "Si -1.933 -1.095 4.122", "Si -0.018 2.223 4.121", "Si 1.938 -1.118 4.176"], "the atom and its nearest at the top, from its first site": ["Si -1.064 0.396 -0.479", "Si -3.723 -0.064 0.047", "Si -0.127 -2.14 -0.999", "Ca 0.074 -0.034 -3.167", "Ca -2 1.166 2.213", "Si -1.882 3.296 0.045", "Si 1.861 1.139 -0.998", "Ca -3.768 -0.045 -2.989", "Ca -0.088 -2.166 2.031", "Si -3.896 -2.266 -0.913", "Si -1.948 -3.391 -0.041", "Ca -1.88 3.302 -2.982", "Ca 1.869 1.144 2.036", "Si -0.01 4.478 -0.911", "Si 1.947 3.349 -0.04", "Ca -3.881 -2.261 2.149", "Ca -1.952 -3.376 -3.102", "Si -5.691 1.081 -0.925", "Si 1.846 -3.274 -0.031", "Si -3.807 4.449 -0.911", "Si 3.819 0.042 -0.037"]}, "notes_on_the_results": {"doubts": ["Our script's resistivity of the defect at rest is 36% below that of the program's own solver, so either may be off in this cell.", "This crystal has few carriers, and our tests were in good metals, so K may be far off."]}, "run_times": ["r²SCAN relaxation of the perfect crystal (6 atoms): 43 s on 8 vCPUs (AMD EPYC).", "r²SCAN relaxations and nudged elastic band in the DFT code (95 atoms): 3,611 s on 16 vCPUs (Intel Xeon 6975P-C).", "r²SCAN single points along a jump, with their models in local orbitals, in the DFT code (95 atoms): 3,125 s on 16 vCPUs (Intel Xeon 6975P-C).", "PBEsol stresses of the perfect crystal, for its volume, in the DFT code (6 atoms): 75 s on 8 vCPUs (AMD EPYC).", "PBEsol single points along a jump, with their models in local orbitals, in the DFT code (95 atoms): 1,477 s on 16 vCPUs (AMD EPYC).", "RPBE stresses of the perfect crystal, for its volume, in the DFT code (6 atoms): 72 s on 8 vCPUs (AMD EPYC).", "RPBE single points along a jump, with their models in local orbitals, in the DFT code (95 atoms): 1,660 s on 16 vCPUs (AMD EPYC).", "LAK stresses of the perfect crystal, for its volume, in the DFT code (6 atoms): 51 s on 8 vCPUs (AMD EPYC).", "LAK single points along a jump, with their models in local orbitals, in the DFT code (95 atoms): 3,385 s on 16 vCPUs (AMD EPYC 9755).", "r²SCAN residual resistivity in the DFT code (95 atoms): 444 s on 16 vCPUs (Intel Xeon)."]}